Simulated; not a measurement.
{"step": "NH2* + O* → NH* + OH*", "face": "HfN(100)", "about": "Part of a network of reactions for the thermal atomic layer deposition of HfN on itself. The slab was cut from the crystal at rev-vdW-DF2's lattice (a = 4.529 Å), and is 6.9 Å thick, with its lowest 50% of atoms held and Hf and N outermost. In rev-vdW-DF2 it had the lowest surface energy of 6 endings with the film's own formula, of 6 low-index faces that aren't polar, each in its smallest cell. In rev-vdW-DF2's tests of this slab with Cl, CO and an adatom, a finer k-mesh than the energies' moved an energy of adsorption by up to 0.02 eV (1.1%), a wider cell (where the site was the same) by 0.01 eV (0.6%), and more held layers by 0.07 eV (3.0%), where the percentages are of those energies' mean size. Its low work function can bring the program's warning of density in the vacuum, but 7.5 Å more vacuum moved the energies of NH₃, NH₂ and Br by at most 0.001 eV (0.1% of their binding). Vibrations are taken on a rigid slab, so by the reduced mass the stretch of a bond to one of its N, other than H's, can be a quarter or more too low.", "method": "Plane-wave PAW DFT in our DFT code. rev-vdW-DF2 made the structures and vibrations, from starts that learned potentials proposed, and r²SCAN+rVV10, optB88-vdW and RPBE are single points on those structures. optB88-vdW is close kin to rev-vdW-DF2, so their agreement shows little, and RPBE has no dispersion, so it binds large fragments too weakly. A star marks what is adsorbed. Each fragment is alone in its cell on a clean face, where a film that grows is crowded and rough. Energies are electronic, with no zero-point energy unless they say so. The slab is Hf40N40, with its lowest 40 atoms held, in a cell of 1.03 nm² by 22.5 Å, with a dipole correction. Its k-mesh is 2×2 shifted for structures and 3×3 for energies, which are extrapolated from a Gaussian smearing of 0.2 eV. Each energy had a search for lower electronic states. rev-vdW-DF2's also tested for a magnet, and the other methods have spin only where it found one. Wavenumbers are with the slab held still, so by the reduced mass the stretch of a bond to one of its atoms is too low, by up to about half where that atom is much the lighter. Reactants and products are each at their lowest found, and apart, from runs that aren't among those timed here. Atoms count as bonded within 1.22 times the sum of their covalent radii plus 0.1 Å, and hollows of different stacking aren't told apart.", "search": "The learned potential PET-MAD began 18 scans and 40 guesses with the bonds half made, and refined the lowest, which it also tried at 24 other places. Another learned potential climbed from 32 copies of the lowest tops. DFT tried 3 of the lowest paths, and a lower one may exist. Moves between sites and conformers are taken to be faster than the step. One calculator jumped between all these structures, which is the likely cause of any warning on its trajectory's energy.", "known_errors": ["Against 15 barriers of small molecules on Ru, Rh, Ir and NiAl, derived from measurements (three are those of functionals that match molecular beams, one of them RPBE), the mean absolute error was 0.41 eV (46% of the mean size) in rev-vdW-DF2, 0.50 (55%) in r²SCAN+rVV10, 0.35 (39%) in optB88-vdW and 0.16 (18%) in RPBE. On average rev-vdW-DF2 put the 7 from the gas 0.56 eV (77%) too low, the 5 splittings on the surface 0.29 eV (31%) too low and the 3 recombinations 0.28 eV (22%) too high. In rev-vdW-DF2, 29 differences between them of over 0.2 eV (0.87 on average) were 58% off, and 86% had the right sign. So rev-vdW-DF2 missed our pass mark (0.2 eV and 25%, with differences under 50% off and 85% right in sign). RPBE met it. Trends between faces are barely tested. No measured case had a halogen, a precursor or a large ligand, or was on Mo or a silicide.", "A random 162 steps were searched again on PET-MAD alone, about three times as hard and from another seed. In rev-vdW-DF2 its top was over 0.1 eV lower (about 14% of a typical barrier) in 24, and that much higher in 11. Only 10 of the lower ones were converged saddles that lead to the products, and those were at most 0.5 eV lower.", "As a test of the program alone, VASP made r²SCAN+rVV10 single points on the same structures for 1099 steps of smaller fragments without spin. Its barriers differed from our DFT code's by a mean 0.004 eV (0.6% of their mean size), and by at most 0.03."], "outcome": "The top is a saddle that was converged on DFT's forces, with a negative curvature along its mode. DFT relaxations from its two sides gave the structures before and after it. Those could stop at 0.05 eV/Å, so either may be a shelf and no true minimum.", "top_above_the_reactants_eV": {"rev-vdW-DF2": 0.49, "r²SCAN+rVV10": 0.5, "optB88-vdW": 0.52, "RPBE": 0.51, "range": "0.03 eV, 6% of their mean size (0.03 eV without RPBE)"}, "reaction_energy_eV": {"rev-vdW-DF2": 0.45, "r²SCAN+rVV10": 0.44, "optB88-vdW": 0.45, "RPBE": 0.35, "range": "0.10 eV, 24% of their mean size (0.01 eV without RPBE)", "signs": "agree"}, "rates": {"about": "By transition-state theory, at kT/h over the highest in free energy of the top and the two sides, with no tunnelling, diffusion or count of equivalent paths. Where two fragments meet, a constant is per site, and is to be multiplied by both coverages. The adsorbate's atoms vibrate harmonically on a rigid slab, with imaginary modes and those under 50 cm⁻¹ raised to that, which understates the entropy of what is loosely bound.", "°C": [200, 300, 400], "forward": {"rev-vdW-DF2_zero_point_change_to_the_top_eV": -0.17, "rev-vdW-DF2_prefactor_over_the_top_at_300_°C_per_s": "5.8e+12", "log10_rate_constant_per_s": {"rev-vdW-DF2": [9.2, 9.9, 10.3], "r²SCAN+rVV10": [9.1, 9.8, 10.3], "optB88-vdW": [8.9, 9.6, 10.1], "RPBE": [9.0, 9.7, 10.2], "range": [0.3, 0.3, 0.2], "range_without_RPBE": [0.3, 0.3, 0.2]}}, "backward": {"rev-vdW-DF2_zero_point_change_to_the_top_eV": -0.07, "rev-vdW-DF2_prefactor_over_the_top_at_300_°C_per_s": "4.0e+11", "log10_rate_constant_per_s": {"rev-vdW-DF2": [11.9, 11.8, 11.7], "r²SCAN+rVV10": [11.8, 11.7, 11.6], "optB88-vdW": [11.6, 11.6, 11.5], "RPBE": [10.7, 10.8, 10.9], "range": [1.2, 1.0, 0.8], "range_without_RPBE": [0.3, 0.2, 0.2]}}}, "in_rev-vdW-DF2": {"apart": {"NH2*": "N to 2 Hf", "O*": "O to 1 Hf", "NH*": "N to 1 Hf", "OH*": "O to 1 Hf"}, "along_the_path": {"before": {"eV_against_the_top_on_the_structures_mesh": -0.52, "parting_N1–H2_Å": 1.03, "forming_H2–O4_Å": 2.21, "bonded": "N to 1 Hf; O to 1 Hf"}, "top": {"eV_against_the_top_on_the_structures_mesh": 0.0, "parting_N1–H2_Å": 1.38, "forming_H2–O4_Å": 1.2, "bonded": "N to 1 Hf; O to 1 Hf"}, "after": {"eV_against_the_top_on_the_structures_mesh": -0.17, "parting_N1–H2_Å": 2.1, "forming_H2–O4_Å": 0.99, "bonded": "N to 1 Hf; O to 1 Hf"}}, "at_the_top": {"bonds_to_the_slab_Å": {"N1–Hf(s)": [1.93], "O4–Hf(s)": [1.88]}, "own_bonds_Å": {"N1–H3": 1.02, "H2–O4": 1.2}, "bader_charge_e": -1.67, "bader_charges_e": {"N1": -1.37, "H2": 0.53, "H3": 0.35, "O4": -1.17}, "work_function_eV": {"clean": 2.87, "with_it": 3.68}, "d_band_centre_of_the_bonded_atoms_when_clean_eV": 1.44, "largest_move_of_a_slab_atom_Å": 0.47, "wavenumbers_cm-1": "1117i 136 174 183 447 534 585 697 715 1074 1416 3490", "structure_Å": "N1 0.00 0.00 2.24; H2 -0.44 1.31 2.29; H3 0.10 -0.30 3.21; O4 -0.81 2.43 2.11; Hf(s) 0.08 -0.23 0.33; Hf(s) -0.94 2.82 0.27"}}, "run_times": ["a search for a fragment's poses with the learned potential PET-MAD (83 atoms): 262 s on 16 vCPUs (Intel Xeon).", "a search for a step's saddles with the learned potential PET-MAD (84 atoms): 1,033 s on 16 vCPUs (AMD EPYC).", "rev-vdW-DF2 search for a saddle and its ends in our DFT code, with the learned potential PET-MAD choosing the steps (84 atoms): 748 s on 16 vCPUs (AMD EPYC).", "rev-vdW-DF2 relaxation of a slab in our DFT code (80 atoms): 41 s on 16 vCPUs (AMD EPYC).", "rev-vdW-DF2 single point on a slab in our DFT code, with a search for lower electronic states, 3 runs (80 to 84 atoms): 29 to 457 s each on 16 vCPUs (AMD EPYC).", "r²SCAN+rVV10 single point on a slab in our DFT code, with a search for lower electronic states, 2 runs (80 to 84 atoms): 399 to 503 s each on 16 vCPUs (Intel Xeon).", "optB88-vdW single point on a slab in our DFT code, with a search for lower electronic states, 2 runs (80 to 84 atoms): 164 to 238 s each on 16 vCPUs (Intel Xeon).", "RPBE single point on a slab in our DFT code, with a search for lower electronic states, 2 runs (80 to 84 atoms): 51 to 75 s each on 16 vCPUs (AMD EPYC, Intel Xeon).", "searches for saddles and their ends with a learned potential, and not DFT (84 atoms): 28 s on one shared H100.", "rev-vdW-DF2 force constants of an adsorbate by finite differences in our DFT code (84 atoms): 563 s on 16 vCPUs (AMD EPYC)."]}